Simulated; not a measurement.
{"title": "Infrared bands before and after a step. First ligand exchange, on α-quartz SiO₂(10-10) with 7.6 vicinal silanols per nm²: SiMe₃(NMe₂) binds at O–H and loses NMe₂ as HNMe₂", "sort": "first ligand exchange", "process": "Steps of this sort occur in an inhibitor's adsorption for area-selective deposition. These molecules and this surface are one of many combinations that were calculated for comparison, and need not be a working process.", "equation": "O–H* + SiMe₃(NMe₂) → O–SiMe₃* + HNMe₂", "notation": "A star marks what is bound to the surface. Me is methyl and NMe₂ is dimethylamido.", "surface": "α-quartz SiO₂(10-10) with 7.6 vicinal silanols per nm²", "molecules": ["SiMe₃(NMe₂), (dimethylamino)trimethylsilane (DMATMS)", "HNMe₂, dimethylamine"], "series": [{"series": "on several surfaces: SiMe₃(NMe₂) binds at X–H and loses NMe₂ as HNMe₂", "what_changes": "the surface", "here": "α-quartz SiO₂(10-10) with 7.6 vicinal silanols per nm²"}], "method": {"structures": "The slab was cut from the bulk crystal, with six planes of Si. Its lowest layers are held at the bulk's places, and their cut bonds are capped with OH. Its top was annealed with the learned potential PET-MAD-S 1.6, and r²SCAN+rVV10 then chose among several forms. The cell has r²SCAN+rVV10's own lattice constants. A learned potential (or in a few steps a rule) proposed the step's product, and r²SCAN+rVV10 in our DFT code relaxed it and the surface before the step. Lower forms may exist. The periodic cell is 11.12 by 11.80 Å at 85°, with about 10 Å of vacuum along z. For this record each method relaxed all but the 50 held atoms again, in that same cell, by our quasi-Newton optimiser on VASP's forces, to 0.015 eV/Å unless a doubt says otherwise.", "dft": "Plane-wave PAW DFT in VASP 6.6.1, with a cutoff of 520 eV, the Γ point alone, Gaussian smearing of 0.01 eV, a dipole correction, and no spin unless a note says so. A value is r²SCAN+rVV10's unless it names another method.", "vibrations": "Each method's force constants are from central differences of its forces, at ±0.03 Å, or ±0.015 Å for an H on C, N, O, F or another H. Only the atoms whose positions are listed move: the added and the reacting groups, some other groups whose bond to H the step stretches, shortens or turns, and some of the atoms that hold them. The others are held in place, and atoms that a translation of the slab relates share their constants.", "bands": "A band gathers nearby modes with one assignment, and gives their summed intensity and their mean wavenumber, weighted by the intensities of r²SCAN+rVV10's modes. Another method's modes, and those with every moving H replaced by D, are matched by overlap, and left out where that is poor. Modes under 300 cm⁻¹ aren't given, nor the slab's own, nor most that are dark because like groups move out of phase. A band's coupling is the kinetic energy that the held neighbours would have as free masses, as a share of its own. It's stated from 4%, where the band is less sure, and the band is left out from 8%, or from 30% for a ligand's own motion. Some that are given still lie among the slab's own phonons, and would mix with them.", "assignments": "Our code makes the assignments, by each bond's share of the potential energy and the bends' kinetic energies. Shares are rough for bends, and for bonds in a ring or a bridge, so a name with a share under half is unsure too. “On” lists a group's bonded neighbours, and a dash says nothing of a bond's order. Symmetric and antisymmetric compare a bridge's bonds to like atoms, and otherwise the like bonds of the atom that is named first. A skeletal bend changes the directions of the named atom's bonds to heavy atoms. Its share is scaled down above 1100 cm⁻¹, where such motion is mostly recoil. A group is called hydrogen-bonded if its H points towards a C, N, O or F within 2.2 Å, and weakly so within 2.6 Å. Those limits are 2.3 and 2.9 Å for a heavier chalcogen or halogen, and 1.8 and 2.05 Å for a hydride. A force constant is the Cartesian one between the bond's two atoms, along the bond, and not a valence one.", "intensities": "An intensity is the usual double-harmonic one, per mole of cells, for only the named directions of the field. The normal one is from the slope of the whole cell's dipole, so it includes the slab's screening, and is that for a field in the vacuum. That slope is found from the forces in fields of ±0.1 V/Å in PBEsol, and otherwise from the displacements. The in-plane one sums both directions, from PBEsol's Born charges by perturbation theory, with no dipole correction. These are rough on so few k-points, and what their sum misses zero by is taken off the slab's own heavy atoms. ", "anharmonicity": "“With anharmonicity” is an estimate for stretches of H, which takes each bond as a Morse oscillator whose exponent is from DFT's forces at ±0.06 Å, with one exponent for all of a carbon's H. It's rough for hydrogen-bonded groups."}, "known_errors": ["Against 27 measured bands of groups on oxides and nitrides, mostly as powders or films, r²SCAN+rVV10's wavenumbers (with anharmonicity for stretches of H, and otherwise harmonic) are a median 1.5% off, or 27 cm⁻¹, with 11 too high. 25 are within 6%, and the worst is 9% off. Of 24 differences of 20 cm⁻¹ or more between like bands, 19 have the right sign, and their median error is 60%. 2 more measured bands couldn't be matched with a calculated one. 1 hadn't finished, and couldn't turn the verdict. That missed our marks, which were a median of 2.5%, nine in ten within 6%, four signs in five, and differences to 50%.", "Intensities weren't checked on surfaces. In 21 measured bands of 8 small gases, r²SCAN+rVV10's are a median 18% off, and lie between 0.7 and 1.6 times the measured ones, which are themselves unsure by 10 to 20%.", "The former's intensities of over 10 km/mol changed by a median of under 1% (at most 87%).", "The former's intensities of over 10 km/mol changed by a median 3% (at most 25%).", "Wavenumbers are unscaled, and are for this one structure at rest, with its periodic images moving in phase. Overtones, Fermi resonances, line widths, temperature, other conformers and sites, and coupling to groups that are held are all left out."], "before_the_step": {"moving_atoms": "SiHO", "modes_given": "3 of 9", "bands": [{"assignment": "O–H stretch of weakly hydrogen-bonded OH on Si", "at": "O104", "modes": 1, "harmonic_per_cm": {"r²SCAN+rVV10": 3634, "rev-vdW-DF2": 3468, "PBEsol": 3408, "HSE06-D3(BJ)": 3704}, "with_anharmonicity_per_cm": 3426, "harmonic_with_D_per_cm": 2648, "bond_Å": {"r²SCAN+rVV10": 0.971, "rev-vdW-DF2": 0.984, "PBEsol": 0.989, "HSE06-D3(BJ)": 0.967}, "force_constant_eV_per_Å2": 45.8, "hydrogen_bond": "2.21 Å from H to O"}, {"assignment": "bend of OH on Si", "at": "O104", "modes": 1, "harmonic_per_cm": {"r²SCAN+rVV10": 986, "rev-vdW-DF2": 987, "PBEsol": 1008, "HSE06-D3(BJ)": 1009}, "harmonic_with_D_per_cm": 770}, {"assignment": "Si–O stretch of OH on Si", "at": "O104", "coupling_percent": 7, "modes": 1, "harmonic_per_cm": {"r²SCAN+rVV10": 908, "rev-vdW-DF2": 878, "PBEsol": 889, "HSE06-D3(BJ)": 919}, "harmonic_with_D_per_cm": 904, "bond_Å": {"r²SCAN+rVV10": 1.636, "rev-vdW-DF2": 1.649, "PBEsol": 1.646, "HSE06-D3(BJ)": 1.633}, "force_constant_eV_per_Å2": 24.9}], "strongest_left_out_for_their_coupling": ["torsion of OH on Si"], "agreement": "rev-vdW-DF2's wavenumbers lie a mean 2.6% below r²SCAN+rVV10's, and it agrees on the order of 1 of 1 pair of bands 20 to 200 cm⁻¹ apart. PBEsol's wavenumbers lie a mean 2.0% below r²SCAN+rVV10's, and it agrees on the order of 1 of 1 pair of bands 20 to 200 cm⁻¹ apart. HSE06-D3(BJ)'s wavenumbers lie a mean 1.8% above r²SCAN+rVV10's, and it agrees on the order of 1 of 1 pair of bands 20 to 200 cm⁻¹ apart.", "positions_Å": "Si69 9.55 4.90 12.27; O104 8.99 3.95 13.48; H109 8.06 4.01 13.74"}, "after_the_step": {"moving_atoms": "Si₂C₃H₉O", "modes_given": "28 of 45", "bands": [{"assignment": "antisymmetric C–H stretch of CH₃ on Si", "at": "C122 C126 C130", "modes": 6, "harmonic_per_cm": {"r²SCAN+rVV10": 3100, "rev-vdW-DF2": 3015, "PBEsol": 3040, "HSE06-D3(BJ)": 3128}, "range_per_cm": [3092, 3128], "with_anharmonicity_per_cm": 2975, "harmonic_with_D_per_cm": 2292, "normal_intensity_km_per_mol": {"r²SCAN+rVV10": 10, "rev-vdW-DF2": 8.5, "PBEsol": 3.9, "HSE06-D3(BJ)": 7.2}, "in_plane_intensity_km_per_mol": {"PBEsol": 10}, "bond_Å": {"r²SCAN+rVV10": 1.093, "rev-vdW-DF2": 1.102, "PBEsol": 1.103, "HSE06-D3(BJ)": 1.093}, "force_constant_eV_per_Å2": 30.3}, {"assignment": "symmetric C–H stretch of CH₃ on Si", "at": "C122 C126 C130", "modes": 3, "harmonic_per_cm": {"r²SCAN+rVV10": 3022, "rev-vdW-DF2": 2943, "PBEsol": 2954, "HSE06-D3(BJ)": 3047}, "range_per_cm": [3011, 3024], "with_anharmonicity_per_cm": 2897, "harmonic_with_D_per_cm": 2172, "normal_intensity_km_per_mol": {"r²SCAN+rVV10": 8.7, "rev-vdW-DF2": 9.0, "PBEsol": 6.5, "HSE06-D3(BJ)": 8.0}, "in_plane_intensity_km_per_mol": {"PBEsol": 2.4}, "bond_Å": {"r²SCAN+rVV10": 1.094, "rev-vdW-DF2": 1.103, "PBEsol": 1.104, "HSE06-D3(BJ)": 1.093}, "force_constant_eV_per_Å2": 30.1}, {"assignment": "antisymmetric deformation of CH₃ on Si", "at": "C122 C126 C130", "modes": 6, "harmonic_per_cm": {"r²SCAN+rVV10": 1452, "rev-vdW-DF2": 1414, "PBEsol": 1389, "HSE06-D3(BJ)": 1457}, "range_per_cm": [1433, 1460], "by_field_per_cm": {"normal": 1458, "in_plane": 1447}, "harmonic_with_D_per_cm": 1048, "normal_intensity_km_per_mol": {"r²SCAN+rVV10": 9.3, "rev-vdW-DF2": 8.7, "PBEsol": 10, "HSE06-D3(BJ)": 9.6}, "in_plane_intensity_km_per_mol": {"PBEsol": 8.4}}, {"assignment": "umbrella of CH₃ on Si", "at": "C122 C126 C130", "modes": 3, "harmonic_per_cm": {"r²SCAN+rVV10": 1270, "rev-vdW-DF2": 1242, "PBEsol": 1213, "HSE06-D3(BJ)": 1279}, "range_per_cm": [1267, 1278], "by_field_per_cm": {"normal": 1276, "in_plane": 1269}, "harmonic_with_D_per_cm": 1013, "normal_intensity_km_per_mol": {"r²SCAN+rVV10": 18, "rev-vdW-DF2": 16, "PBEsol": 19, "HSE06-D3(BJ)": 19}, "in_plane_intensity_km_per_mol": {"PBEsol": 100}}, {"assignment": "antisymmetric Si–O stretch of O on two Si", "at": "O104", "modes": 1, "harmonic_per_cm": {"r²SCAN+rVV10": 1016, "rev-vdW-DF2": 972, "PBEsol": 981, "HSE06-D3(BJ)": 1031}, "harmonic_with_D_per_cm": 1019, "bond_Å": {"r²SCAN+rVV10": 1.643, "rev-vdW-DF2": 1.658, "PBEsol": 1.656, "HSE06-D3(BJ)": 1.639}, "force_constant_eV_per_Å2": 22.6}, {"assignment": "rock of CH₃ on Si", "at": "C122 C126 C130", "share_percent": 76, "modes": 3, "harmonic_per_cm": {"r²SCAN+rVV10": 865, "rev-vdW-DF2": 847, "PBEsol": 837, "HSE06-D3(BJ)": 871}, "range_per_cm": [861, 869], "harmonic_with_D_per_cm": 753}, {"assignment": "rock of CH₃ on Si", "at": "C122 C126 C130", "share_percent": 57, "mixed_with": "antisymmetric Si–C stretch of CH₃ on Si (32%)", "modes": 2, "harmonic_per_cm": {"r²SCAN+rVV10": 769, "rev-vdW-DF2": 753, "PBEsol": 746, "HSE06-D3(BJ)": 776}, "range_per_cm": [767, 771], "harmonic_with_D_per_cm": 629, "normal_intensity_km_per_mol": {"r²SCAN+rVV10": 1.2, "rev-vdW-DF2": 1.0, "PBEsol": 0.6, "HSE06-D3(BJ)": 1.0}}, {"assignment": "antisymmetric Si–C stretch of CH₃ on Si", "at": "C122 C130", "share_percent": 40, "mixed_with": "rock of CH₃ on Si (38%)", "coupling_percent": 7, "modes": 1, "harmonic_per_cm": {"r²SCAN+rVV10": 694, "rev-vdW-DF2": 679, "PBEsol": 674, "HSE06-D3(BJ)": 699}, "harmonic_with_D_per_cm": 556, "normal_intensity_km_per_mol": {"r²SCAN+rVV10": 0.0, "rev-vdW-DF2": 0.0, "PBEsol": 0.1, "HSE06-D3(BJ)": 0.1}, "bond_Å": {"r²SCAN+rVV10": 1.853, "rev-vdW-DF2": 1.865, "PBEsol": 1.858, "HSE06-D3(BJ)": 1.854}, "force_constant_eV_per_Å2": 15.6}, {"assignment": "rock of CH₃ on Si", "at": "C122 C126 C130", "share_percent": 57, "mixed_with": "antisymmetric Si–C stretch of CH₃ on Si (18%); motion of the slab's own bonds (15%)", "coupling_percent": 10, "modes": 2, "harmonic_per_cm": {"r²SCAN+rVV10": 686, "rev-vdW-DF2": 673, "PBEsol": 661, "HSE06-D3(BJ)": 689}, "range_per_cm": [669, 695], "harmonic_with_D_per_cm": 535, "normal_intensity_km_per_mol": {"r²SCAN+rVV10": 1.6, "rev-vdW-DF2": 1.8, "PBEsol": 0.1, "HSE06-D3(BJ)": 0.9}}, {"assignment": "symmetric Si–C stretch of CH₃ on Si", "at": "C122 C126 C130", "share_percent": 58, "mixed_with": "symmetric Si–O stretch of O on two Si (26%)", "coupling_percent": 19, "modes": 1, "harmonic_per_cm": {"r²SCAN+rVV10": 599, "rev-vdW-DF2": 575, "PBEsol": 582, "HSE06-D3(BJ)": 602}, "harmonic_with_D_per_cm": 549, "bond_Å": {"r²SCAN+rVV10": 1.855, "rev-vdW-DF2": 1.867, "PBEsol": 1.86, "HSE06-D3(BJ)": 1.856}, "force_constant_eV_per_Å2": 15.5}], "strongest_left_out_for_their_coupling": ["symmetric Si–C stretch of CH₃ on Si", "skeletal bend at Si on three C and O"], "agreement": "rev-vdW-DF2's wavenumbers lie a mean 2.7% below r²SCAN+rVV10's, and it agrees on the order of 11 of 11 pairs of bands 20 to 200 cm⁻¹ apart. PBEsol's wavenumbers lie a mean 3.2% below r²SCAN+rVV10's, and it agrees on the order of 11 of 11 pairs of bands 20 to 200 cm⁻¹ apart. HSE06-D3(BJ)'s wavenumbers lie a mean 0.8% above r²SCAN+rVV10's, and it agrees on the order of 11 of 11 pairs of bands 20 to 200 cm⁻¹ apart."}, "difference_spectrum": {"about": "r²SCAN+rVV10's harmonic spectrum of the moving groups alone, after the step less before, for a field along the normal, with Gaussian lines 20 cm⁻¹ wide at half height. These are its largest peaks above 1080 cm⁻¹ that come from the bands given, each as the km/mol of one line of the same height. A band that only shifts makes a loss beside a gain, though one of the two can be too low or too weak to be listed. Gases aren't included. Nor are any groups that were held, whose intensities can change by as much or more, as an adsorbate screens or turns them.", "peaks": [{"per_cm": 3634, "mostly": "O–H stretch of weakly hydrogen-bonded OH on Si"}, {"per_cm": 3100, "gain": 8.7, "mostly": "antisymmetric C–H stretch of CH₃ on Si"}, {"per_cm": 3023, "gain": 8.1, "mostly": "symmetric C–H stretch of CH₃ on Si"}, {"per_cm": 1460, "gain": 8.5, "mostly": "antisymmetric deformation of CH₃ on Si"}, {"per_cm": 1277, "mostly": "umbrella of CH₃ on Si"}], "held_groups": "By PBEsol's forces in fields of ±0.1 V/Å, and with each bond as a local mode, the held bonds' stretches' summed normal intensity goes from 22 to 57 km/mol for 9 O–H."}, "run_times": ["r²SCAN+rVV10 relaxation in VASP, after a rough warm-up in PBEsol, 2 runs (120 to 132 atoms): 501 to 1,091 s each on 32 vCPUs (AMD EPYC).", "r²SCAN+rVV10 force constants and dipole derivatives by finite differences in VASP, after a rough warm-up in PBEsol, 6 runs (120 to 132 atoms): 1,150 to 6,248 s each on 32 vCPUs (AMD EPYC, Intel Xeon).", "rev-vdW-DF2 relaxation in VASP, after a rough warm-up in PBEsol, 2 runs (120 to 132 atoms): 1,328 to 1,365 s each on 16 vCPUs (AMD EPYC).", "rev-vdW-DF2 force constants and dipole derivatives by finite differences in VASP, after a rough warm-up in PBEsol, 4 runs (120 to 132 atoms): 1,092 to 5,632 s each on 16 vCPUs (AMD EPYC).", "PBEsol relaxation in VASP, after a rough warm-up in PBEsol, 2 runs (120 to 132 atoms): 607 to 1,127 s each on 16 vCPUs (AMD EPYC).", "PBEsol force constants and dipole derivatives by finite differences in VASP, after a rough warm-up in PBEsol, 4 runs (120 to 132 atoms): 720 to 2,938 s each on 16 vCPUs (AMD EPYC, Intel Xeon).", "PBEsol Born charges by perturbation theory in VASP, after a rough warm-up in PBEsol, 2 runs (120 to 132 atoms): 3,317 to 12,304 s each on 16 vCPUs (AMD EPYC, Intel Xeon).", "PBEsol forces in two fields along the normal in VASP, after a rough warm-up in PBEsol, 2 runs (120 to 132 atoms): 328 to 374 s each on 16 vCPUs (AMD EPYC).", "HSE06-D3(BJ) relaxation in VASP, after a rough warm-up in PBEsol, 2 runs (120 to 132 atoms): 6,320 to 8,871 s each on 32 vCPUs (AMD EPYC).", "HSE06-D3(BJ) force constants and dipole derivatives by finite differences in VASP, after a rough warm-up in PBEsol, 10 runs (120 to 132 atoms): 5,062 to 13,016 s each on 32 vCPUs (AMD EPYC, Intel Xeon)."]}